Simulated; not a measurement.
{"formula": "Cs3RhCl6", "space_group": "C2/m", "property": "band gap", "method": {"name": "HSE06, without phonons or spin–orbit coupling, but for the values that name the coupling", "program": "dft", "known_error": "In our tests on 13 compounds of Ru, Rh or Os without moments, to which it gave under 2.3 eV, HSE06's gap was always wider than the measured one, by 0.35 eV on average."}, "notes": ["If this gap lies between the filled and the empty d levels of Rh, excitations within that shell can absorb light far below it.", "Coordinates of k are in the reciprocal axes of the conventional cell."], "structure": {"cell": {"a": 12.954, "b": 7.419, "c": 8.076, "beta": 122.36}, "sites": [["Cs", "2a", 0, 0, 0], ["Cs", "4i", 0.2351, 0, 0.737], ["Rh", "2d", 0, 0.5, 0.5], ["Cl", "4i", 0.2958, 0, 0.2329], ["Cl", "8j", 0.0451, 0.2772, 0.3415]], "relaxed_in": "r²SCAN+rVV10", "starting_structure": "a calculated one from the Open Quantum Materials Database"}, "values": {"band_gap_eV": 3.62, "gap_type": "direct", "valence_top_at": "zone-boundary point k = (1, 0, 0)", "conduction_bottom_at": "zone-boundary point k = (1, 0, 0)", "least_direct_gap_eV": 3.62, "band_gap_with_spin_orbit_eV": 3.56}, "ground_state": {"method": "r²SCAN+rVV10", "program": "dft", "energy_above_hull_meV_per_atom": 37, "band_gap_eV": 2.25, "magnetic_order": "none"}, "notes_on_the_results": {"notes": ["The valence bands are as high at the zone-boundary point k = (0.5, 0.5, −0.5), to within 0.01 eV.", "The gap with spin–orbit coupling is HSE06's, less the 0.06 eV that the coupling takes from the gap in r²SCAN on this structure.", "The remaining notes are on the crystal's structure and ground state.", "Another structure of this formula, one built by analogy with a form of K₃RhCl₆, in space group P2_1/c, lies 32 meV per atom below the crystal."]}, "run_times": {"this_property": ["HSE06 single point with band energies (10 atoms, 3×3×3 k-mesh, bands at 5 k-points): 10 s on 16 vCPUs (AMD EPYC).", "r²SCAN single point, 2 runs (10 atoms): 8 s (3×3×3 k-mesh) and 17 s (120 k-points) on 4 vCPUs (Intel Xeon).", "r²SCAN single point with band energies (10 atoms, 3×3×3 k-mesh, bands at 76 k-points): 6 s on 16 vCPUs (AMD EPYC).", "r²SCAN single point with band energies (10 atoms, 3×3×3 k-mesh, bands at 17 k-points): 6 s on 4 vCPUs (AMD EPYC).", "r²SCAN+SOC single point with band energies (10 atoms, 3×3×3 k-mesh, with a search for the band edges over many further k-points): 8 s on 16 vCPUs (AMD EPYC).", "Together these used 8.5 vCPU-minutes.", "Of these, the runs added for a study of the band edges with spin–orbit coupling (methods run: r²SCAN, r²SCAN+SOC) used 5.8 vCPU-minutes.", "A calculation may also rest on runs that weren't added for it."]}}